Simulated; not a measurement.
{"material": "amorphous SiO₂/largely crystalline HfO₂ with an oxide layer of 75% Cs and 25% Ga", "family": "dipole layers between amorphous silica and largely crystalline hafnia", "design": {"dopant": "Ga", "codopant": "Cs", "share": 75}, "added_cations_1e14_per_cm2": {"Cs": 5.44, "Ga": 1.81}, "method": "Learned potentials made this structure. NEP89 quenched the two films, and PET-MAD relaxed them, and then, with every mass set to 25 u, melted the middle of the stack at 5000 K, held it at 3200 K for 4.5 ps, cooled it to 1400 K in 9 ps and then to 100 K, and relaxed it. r²SCAN at 500 eV (PAW, Γ point, dipole correction) then relaxed it for up to 12 steps, towards 0.12 eV/Å. Atoms tagged 0 stayed where the potentials put them, and those tagged 2 moved as one body. The undoped stacks' and crystalline oxides' values were calculated beforehand in the DFT code, with the same PAW files. A threshold shift is the vacuum step of a blank, which is the same stack with a layer of HfO₂, less this stack's.", "check_against_measurements": "This method missed its check: for six elements, differences between mean shifts were 0.32 V off, where 0.25 was allowed and predicting no change gives 0.44. That supports a large change's direction, and not its size. The other quantities are unchecked. No measured shift was compared for Cs. No measured shift was compared for Ga.", "limits": "There is no silicon channel, gate metal or fixed charge, and the layer was put at the interface by hand. The potentials have no explicit long-range electrostatics. PET-MAD's energies favour large dipoles more than r²SCAN's do, so it probably exaggerates differences between layers. The slab's free faces can set its gap. The melt's height is fixed by an assumed volume for each oxide, which the added thickness mostly repeats.", "note": "This is one small glass. Its step scatters from glass to glass by 0.6 to 1.2 V, depending on the layer, so only the mean of many is a prediction. A state's shares are as the DFT code divides it among the atoms, and another division would give other shares.", "zero_of_the_shifts": "The blank only adds HfO₂ to HfO₂, which should shift nothing, yet its vacuum step lies 0.26 ± 0.05 V from that of the stack with no layer, for an unknown cause. So the zero of these shifts is unsure by about that much, and those from the blank were mostly more negative than the measured ones.", "threshold_shift_of_all_cells_V": {"mean": -1.679, "standard_error": 0.126, "cells": 123, "mean_from_the_stack_with_no_layer": -1.419}, "r2SCAN": {"vacuum_step_hafnia_less_silica_eV": 0.214, "slab_gap_eV": 3.632, "highest_filled_state_shares": {"O": 0.95, "Si": 0.0, "Hf": 0.05, "Ga": 0.0, "Cs": 0.01}, "lowest_empty_state_shares": {"O": 0.66, "Si": 0.19, "Hf": 0.01, "Ga": 0.03, "Cs": 0.11}, "threshold_shift_V": -1.802, "largest_force_left_eV_per_angstrom": 0.295, "dopants": {"Cs": {"effective_coordination_number": 5.12, "oxygen_bond_angstrom": 3.048, "share_of_its_oxygens_on_Si": 0.38, "share_of_its_oxygens_on_Hf": 0.62}, "Ga": {"effective_coordination_number": 3.92, "oxygen_bond_angstrom": 1.841, "share_of_its_oxygens_on_Si": 0.14, "share_of_its_oxygens_on_Hf": 0.86}}, "Si_O_Si_bridges": 48, "oxygens_on_one_Si": 1, "O_O_bonds": 0}, "structure_from_the_learned_potentials": {"cell_angstrom": [10.5, 10.5, 30.0], "elements": "O Si O O Si O O O O O O O Si Si O O Si Si O O Si O O O O O O Si Si O Si Si O Si Si Si O Si O O O Si Si O O O O O Si Si O O Si Si O O O O O O Si O O O O Si O O O O Si O O O O Hf O O Hf O O O O O O O Hf O O O O O O Hf O O O O Hf O O O Hf Hf O O Hf Hf O O O O O O O O Hf O Hf O Hf Hf O Hf O Hf O Hf O Hf Hf O Hf O O Hf O Hf Hf O O Hf O Hf Ga O O Cs Cs Cs O Ga Cs O O Cs O Cs", "tags": "11101010001001110000010010011111101100010101111100010010000101001011001012222211221111222121212211221211112221111112122212222121211121212221121111111111111111", "positions_angstrom": [[2.833, 5.292, 10.334], [1.873, 8.252, 11.878], [10.066, 2.152, 11.225], [10.174, 3.996, 5.253], [5.535, 2.223, 11.54], [6.128, 1.006, 5.731], [5.67, 1.304, 10.183], [4.032, 7.667, 8.354], [0.287, 7.834, 7.569], [8.171, 8.088, 7.919], [4.836, 0.79, 12.361], [9.475, 1.37, 5.644], [5.433, 10.312, 6.625], [3.288, 3.884, 9.576], [9.742, 8.619, 9.928], [8.825, 10.438, 11.699], [9.619, 8.668, 8.319], [2.504, 10.096, 6.887], [2.319, 4.42, 5.632], [2.261, 8.677, 6.085], [0.765, 8.012, 6.025], [6.871, 7.109, 9.994], [1.303, 0.606, 6.514], [10.314, 9.224, 5.414], [8.303, 7.859, 12.044], [5.412, 8.695, 6.308], [7.575, 3.194, 5.555], [2.384, 5.319, 11.888], [4.557, 9.742, 11.85], [4.462, 3.295, 10.534], [6.742, 7.437, 11.583], [8.564, 1.42, 11.028], [10.19, 4.304, 9.886], [4.936, 7.294, 7.05], [5.243, 4.953, 13.123], [0.639, 3.292, 10.712], [6.409, 2.52, 7.858], [6.594, 1.3, 8.919], [6.242, 6.45, 7.497], [1.933, 2.904, 9.803], [8.523, 5.543, 8.477], [9.421, 8.948, 11.47], [10.264, 0.127, 6.298], [8.143, 1.26, 9.471], [1.231, 4.12, 12.034], [3.123, 9.129, 12.533], [6.2, 6.037, 12.266], [5.793, 8.666, 12.121], [9.132, 2.937, 5.962], [0.816, 5.0, 5.885], [6.099, 10.469, 8.108], [2.178, 8.084, 10.306], [6.217, 2.586, 6.232], [9.75, 4.507, 8.351], [1.713, 6.714, 12.402], [9.269, 3.171, 7.566], [0.504, 5.069, 7.483], [4.152, 6.164, 6.174], [0.719, 6.55, 5.321], [4.338, 9.529, 10.27], [3.755, 4.588, 6.404], [3.642, 5.169, 12.88], [2.544, 9.824, 8.479], [3.454, 4.271, 7.968], [0.392, 8.888, 12.22], [7.463, 6.754, 8.49], [5.504, 3.376, 12.789], [7.348, 2.189, 11.784], [3.888, 0.28, 6.484], [4.923, 3.544, 5.906], [3.308, 8.723, 9.335], [9.679, 10.195, 7.761], [9.28, 0.73, 21.047], [2.831, 2.404, 22.727], [0.105, 2.396, 22.921], [4.235, 7.645, 23.217], [2.863, 0.647, 24.678], [8.115, 0.648, 24.678], [0.049, 4.014, 19.44], [6.684, 2.678, 18.858], [0.099, 5.892, 22.926], [8.109, 4.146, 24.692], [1.552, 4.147, 20.832], [6.538, 8.694, 19.501], [0.858, 5.931, 19.233], [3.769, 5.838, 18.982], [9.482, 4.142, 23.217], [2.859, 4.144, 24.687], [0.424, 0.641, 24.736], [9.113, 9.491, 19.108], [2.823, 5.89, 22.73], [5.516, 7.352, 16.923], [8.072, 5.89, 22.731], [7.86, 5.678, 20.671], [8.082, 2.406, 22.731], [0.106, 9.39, 22.918], [9.117, 2.43, 18.93], [4.075, 7.634, 21.027], [1.573, 2.395, 24.309], [8.112, 7.643, 24.682], [3.827, 2.906, 18.847], [5.671, 7.65, 24.747], [5.049, 7.568, 18.893], [10.347, 0.673, 18.884], [10.24, 4.179, 17.228], [6.242, 6.06, 19.646], [4.235, 4.146, 23.216], [6.824, 2.398, 24.314], [5.352, 9.395, 22.925], [8.745, 5.292, 18.903], [6.67, 0.692, 20.799], [6.717, 4.013, 20.97], [9.048, 7.542, 20.939], [4.051, 4.185, 21.095], [1.164, 2.178, 19.375], [0.421, 7.644, 24.742], [5.312, 4.176, 19.364], [5.675, 0.646, 24.739], [9.487, 7.641, 23.214], [5.668, 4.146, 24.746], [7.805, 9.605, 20.649], [4.241, 0.648, 23.213], [2.86, 7.643, 24.684], [6.819, 5.896, 24.317], [5.356, 2.399, 22.924], [7.778, 2.282, 20.603], [5.348, 5.898, 22.931], [2.871, 9.292, 20.53], [2.83, 9.394, 22.728], [2.547, 5.92, 20.593], [0.012, 7.907, 19.485], [9.3, 4.109, 21.076], [1.572, 9.391, 24.309], [1.154, 9.67, 19.435], [8.082, 9.394, 22.73], [2.838, 2.52, 20.504], [0.418, 4.142, 24.743], [9.492, 0.643, 23.212], [6.822, 9.395, 24.311], [3.546, 0.656, 21.015], [1.517, 7.689, 20.869], [1.568, 5.89, 24.313], [7.816, 2.288, 15.991], [7.944, 3.476, 17.425], [9.531, 5.904, 17.26], [3.698, 9.024, 18.747], [5.975, 4.41, 17.336], [7.822, 9.402, 16.59], [2.646, 4.85, 16.617], [8.806, 4.851, 13.314], [10.215, 7.544, 17.449], [6.254, 5.854, 16.253], [5.062, 1.957, 15.779], [0.008, 0.444, 17.029], [8.099, 5.535, 16.131], [2.094, 9.065, 16.388], [5.538, 5.224, 14.66], [10.189, 1.633, 14.639]]}, "structure_after_r2SCAN": {"cell_angstrom": [10.5, 10.5, 30.0], "elements": "O Si O O Si O O O O O O O Si Si O O Si Si O O Si O O O O O O Si Si O Si Si O Si Si Si O Si O O O Si Si O O O O O Si Si O O Si Si O O O O O O Si O O O O Si O O O O Si O O O O Hf O O Hf O O O O O O O Hf O O O O O O Hf O O O O Hf O O O Hf Hf O O Hf Hf O O O O O O O O Hf O Hf O Hf Hf O Hf O Hf O Hf O Hf Hf O Hf O O Hf O Hf Hf O O Hf O Hf Ga O O Cs Cs Cs O Ga Cs O O Cs O Cs", "tags": "11101010001001110000010010011111101100010101111100010010000101001011001012222211221111222121212211221211112221111112122212222121211121212221121111111111111111", "positions_angstrom": [[2.889, 5.263, 10.36], [1.901, 8.196, 11.882], [10.089, 2.11, 11.177], [10.174, 3.996, 5.253], [5.559, 2.159, 11.55], [6.128, 1.006, 5.731], [5.67, 1.279, 10.171], [4.032, 7.667, 8.354], [0.287, 7.834, 7.569], [8.171, 8.088, 7.919], [4.838, 0.752, 12.34], [9.475, 1.37, 5.644], [5.433, 10.312, 6.625], [3.302, 3.856, 9.578], [9.771, 8.572, 9.915], [8.883, 10.378, 11.652], [9.619, 8.668, 8.319], [2.504, 10.096, 6.887], [2.319, 4.42, 5.632], [2.261, 8.677, 6.085], [0.765, 8.012, 6.025], [6.874, 7.119, 9.978], [1.303, 0.606, 6.514], [10.314, 9.224, 5.414], [8.317, 7.822, 12.029], [5.412, 8.695, 6.308], [7.575, 3.194, 5.555], [2.455, 5.257, 11.92], [4.572, 9.707, 11.846], [4.449, 3.236, 10.529], [6.759, 7.405, 11.576], [8.593, 1.349, 11.003], [10.196, 4.289, 9.882], [4.936, 7.294, 7.05], [5.334, 4.902, 13.105], [0.655, 3.27, 10.691], [6.409, 2.52, 7.858], [6.594, 1.3, 8.919], [6.242, 6.45, 7.497], [1.93, 2.895, 9.757], [8.523, 5.543, 8.477], [9.451, 8.881, 11.461], [10.264, 0.127, 6.298], [8.15, 1.236, 9.444], [1.275, 4.069, 12.021], [3.139, 9.094, 12.529], [6.194, 6.002, 12.197], [5.811, 8.637, 12.116], [9.132, 2.937, 5.962], [0.816, 5.0, 5.885], [6.099, 10.469, 8.108], [2.179, 8.058, 10.301], [6.217, 2.586, 6.232], [9.75, 4.507, 8.351], [1.812, 6.668, 12.427], [9.269, 3.171, 7.566], [0.504, 5.069, 7.483], [4.152, 6.164, 6.174], [0.719, 6.55, 5.321], [4.344, 9.498, 10.267], [3.755, 4.588, 6.404], [3.705, 5.085, 12.936], [2.544, 9.824, 8.479], [3.454, 4.271, 7.968], [0.409, 8.799, 12.226], [7.463, 6.754, 8.49], [5.589, 3.344, 12.725], [7.365, 2.068, 11.77], [3.888, 0.28, 6.484], [4.923, 3.544, 5.906], [3.301, 8.714, 9.338], [9.679, 10.195, 7.761], [9.955, 0.273, 20.803], [3.493, 1.932, 22.495], [0.767, 1.924, 22.689], [4.897, 7.174, 22.985], [3.525, 0.175, 24.446], [8.777, 0.176, 24.446], [0.718, 3.562, 19.169], [7.38, 2.302, 18.639], [0.761, 5.42, 22.694], [8.771, 3.675, 24.46], [2.185, 3.672, 20.587], [7.055, 8.31, 19.432], [1.553, 5.464, 18.96], [4.447, 5.32, 18.763], [10.144, 3.671, 22.985], [3.521, 3.672, 24.455], [1.086, 0.169, 24.504], [9.713, 9.044, 18.79], [3.484, 5.418, 22.498], [6.23, 7.062, 16.815], [8.734, 5.418, 22.499], [8.556, 5.221, 20.443], [8.744, 1.934, 22.499], [0.767, 8.919, 22.686], [9.794, 1.987, 18.648], [4.672, 7.128, 20.816], [2.234, 1.923, 24.077], [8.774, 7.172, 24.45], [4.563, 2.354, 18.708], [6.332, 7.178, 24.515], [5.678, 7.09, 18.761], [10.997, 0.217, 18.58], [10.834, 3.739, 16.92], [6.948, 5.622, 19.419], [4.897, 3.675, 22.984], [7.486, 1.926, 24.082], [6.013, 8.923, 22.693], [9.462, 4.896, 18.675], [7.358, 0.276, 20.455], [7.388, 3.571, 20.768], [9.697, 7.102, 20.684], [4.685, 3.725, 20.878], [1.844, 1.719, 19.076], [1.082, 7.172, 24.51], [5.976, 3.749, 19.186], [6.337, 0.175, 24.507], [10.149, 7.17, 22.982], [6.33, 3.675, 24.514], [8.489, 9.163, 20.406], [4.903, 0.177, 22.981], [3.522, 7.171, 24.452], [7.481, 5.424, 24.085], [6.018, 1.927, 22.692], [8.492, 1.861, 20.364], [6.01, 5.426, 22.698], [3.431, 8.794, 20.342], [3.491, 8.922, 22.496], [3.186, 5.443, 20.362], [0.647, 7.441, 19.216], [9.978, 3.641, 20.822], [2.233, 8.919, 24.077], [1.737, 9.211, 19.247], [8.743, 8.922, 22.498], [3.467, 2.037, 20.299], [1.079, 3.67, 24.511], [10.154, 0.171, 22.98], [7.484, 8.923, 24.079], [4.169, 0.161, 20.745], [2.1, 7.192, 20.652], [2.23, 5.419, 24.081], [8.524, 1.918, 15.718], [8.561, 3.096, 17.139], [10.186, 5.472, 16.999], [4.26, 8.5, 18.572], [6.551, 3.995, 17.115], [8.886, 8.86, 15.9], [3.483, 3.824, 16.392], [8.747, 4.323, 13.32], [10.894, 7.096, 17.175], [6.778, 5.504, 16.13], [5.982, 0.107, 17.624], [0.763, -0.035, 16.74], [8.647, 5.161, 15.98], [2.819, 8.422, 16.039], [5.775, 5.177, 14.603], [11.102, 1.648, 14.59]]}, "run_times": ["melt and quench of 2 cells with the learned potential PET-MAD, 64 runs (158 atoms): 3,193 to 6,081 s each on 4 vCPUs (AMD EPYC).", "r²SCAN relaxation, 125 runs (158 atoms): 126 to 1,366 s each on 16 vCPUs (AMD EPYC, Intel Xeon).", "HSE06 single point, 4 runs (158 atoms): 643 to 978 s each on 16 vCPUs (AMD EPYC, Intel Xeon)."]}